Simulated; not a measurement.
{"formula": "Sc4HfRh5", "space_group": "P4/mmm", "property": "plasma frequency and Fermi velocity", "method": {"name": "r²SCAN", "program": "The DFT code and BoltzTraP2 26.3.1", "known_error": "In our tests on 28 metals, its plasma frequencies missed the measured ones by 13% in the median and were mostly too high, most of all in the magnets Fe and FeSn, at 1.7 and 2.6 times the measured."}, "notes": ["BoltzTraP2 interpolated the bands from 5400 irreducible k-points. The sums over the Fermi surface are at 300 K, without spin–orbit coupling. The plasma frequency is Drude's, unscreened. All electrons are taken to have one mean free path λ, which isn't calculated. Correlations that make electrons heavier are left out."], "values": {"plasma_frequency_eV": 4.4, "rms_fermi_velocity_1e5_m_per_s": 4.9, "resistivity_times_mean_free_path_1e-16_ohm_m2": 13.6, "lowest_plasma_frequency_eV": 4.28, "highest_plasma_frequency_eV": 4.46, "resistivity_times_mean_free_path_along_best_axis_1e-16_ohm_m2": 13.0, "resistivity_times_mean_free_path_along_worst_axis_1e-16_ohm_m2": 15.2}, "structure": {"cell": {"a": 3.231, "c": 16.049}, "sites": [["Sc", "2g", 0, 0, 0.203], ["Sc", "2g", 0, 0, 0.4008], ["Hf", "1a", 0, 0, 0], ["Rh", "1d", 0.5, 0.5, 0.5], ["Rh", "2h", 0.5, 0.5, 0.0975], ["Rh", "2h", 0.5, 0.5, 0.2998]], "relaxed_in": "r²SCAN", "starting_structure": "a calculated one from the Alexandria database"}, "ground_state": {"method": "r²SCAN", "program": "dft", "energy_above_hull_meV_per_atom": 7, "magnetic_order": "none"}, "notes_on_the_results": {"notes": ["The plasma frequency is 4.46 eV in the ab plane and 4.28 along c, with a root mean square of 4.40. On their own k-mesh, these sums have 0.52 states per eV and atom at the Fermi level.", "The resistivity times λ is 13.0 × 10⁻¹⁶ Ω m² in the ab plane and 15.2 along c, with a harmonic mean of 13.6."]}, "run_times": {"this_property": ["r²SCAN single point with band energies (10 atoms, 288 k-points, bands at 56 k-points): 20 s on 4 vCPUs (AMD EPYC).", "r²SCAN single point with band energies, 15 runs (10 atoms, 288 k-points): from 11 s (bands at 132 k-points) to 31 s (bands at 1,080 k-points) on 16 vCPUs (AMD EPYC), summing to 5.9 min.", "BoltzTraP2, band interpolation and Boltzmann transport, 5 runs (10 atoms, 10 bands): from 8 s (132 irreducible k-points) to 30 s (1,965 irreducible k-points) on 4 vCPUs (Intel Xeon), summing to 68 s.", "BoltzTraP2, band interpolation and Boltzmann transport (10 atoms, 10 bands, 5,400 irreducible k-points): 2.5 min on 32 vCPUs (AMD EPYC).", "Together these used 3.0 vCPU-hours."]}}